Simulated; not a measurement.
{"material": "AuPb₃ on β-Ga₂O₃(001)", "family": "contacts to zinc oxide and gallium oxide", "design": {"semiconductor": "beta-Ga2O3", "face": "(001)", "contact": "AuPb3"}, "name": "AuPb₃ on β-Ga₂O₃(001)", "semiconductor": "beta-Ga2O3", "semiconductor_face": "(001)", "contact": "AuPb3", "contact_structure": "relaxed from COD 1510273", "contact_space_group": "I-42m", "spin": "none, so any magnetic order is left out", "terminating_element": null, "segregated_element": null, "method": "Periodic cells of alternating semiconductor and contact, each with two interfaces and its own orientation of the contact, which takes the strain. The learned potential PET-MAD chose each cell's endings and arrangement. The DFT code then relaxed all but the semiconductor's middle in r²SCAN (PAW, 480 eV). A barrier joins r²SCAN's Fermi level to the bulk's HSE06 band edges through the electrostatic potential in that middle. It and the interface energy are means of the cell's two interfaces. The interface energy is against the bulk semiconductor and the strained contact, whose strain energy is the learned potential's, at the chemical potentials given, which are in the middle of any range that is left free, and against the pure element for any added atoms. That with no reservoir has each cell at the potentials that favour it least, of those that the two crystals allow. A relaxation has settled once its forces are under 0.12 eV/Å and the next step promises under 0.03 eV, or once they are under 0.35 eV/Å and two steps have gained under 0.03 eV.", "check_against_measurements": {"summary": "This method failed its comparison with measurements on such contacts. Against published electron barriers of 28 contacts on ZnO and β-Ga₂O₃, it was 0.57 eV off (root mean square), and 0.28 eV too low on average. The difference between two contacts was 0.75 eV off, which is worse than the 0.25 eV of predicting none, as it makes barriers vary with the metal far more than measured ones do. Compounds and interface energies are unchecked. That comparison came before the search was made to favour stoichiometric faces, and a rerun of most of its cases was still worse than predicting none. The calculated gaps of ZnO and β-Ga₂O₃ are only 2.50 and 4.19 eV, against a measured 3.35 (as quoted in Allen's thesis, University of Canterbury, 2008) and 4.88 (as quoted by Mock et al., Physical Review B 96, 245205, 2017), so hole barriers are probably too low. So these values are this method's, and aren't known to be a real contact's.", "properties": {}}, "notes": ["with one cell, the barrier is that of the arrangement found, and another search could give a different one", "every interface is clean and at 0 K; the search lets the outer 3 to 4 Å of each crystal mix, which for a reactive metal can take up most or all of the contact, as that may be only 11 Å thick", "the search is short and can miss the lowest arrangement, and the barriers have no image lowering or band bending", "the k-mesh is shifted to leave out the zone's centre, so states at a band's very edge aren't sampled; a negative barrier means that the Fermi level lies in the band, and its size is rough", "in choosing the cells, any more or less O than a stoichiometric face has was priced at whichever end of the semiconductor's range of chemical potentials favours it least"], "caution": "Some of these results are doubtful; see the notes after them.", "electron_barrier_eV": 0.83, "hole_barrier_eV": 3.35, "hse06_band_gap_eV": 4.19, "interface_energy_J_per_m2": 1.38, "interface_energy_with_no_reservoir_J_per_m2": 1.38, "values_are": "means over the cells", "cells_without_a_result": 0, "barrier_standard_error_eV": 0.3, "barrier_standard_error_is": "from the difference between a cell's two interfaces", "chemical_potentials_against_the_elements_eV": {"Ga": -2.61, "O": -1.74, "Au": -0.13, "Pb": -0.04}, "cells": [{"contact_face": "(100)", "contact_strains_percent": [1.6, 1.1], "area_angstrom2": 74.5, "formula": "Au12Ga64O96Pb37", "electron_barrier_eV": 0.83, "hole_barrier_eV": 3.35, "interface_energy_J_per_m2": 1.38, "rough_electron_barriers_at_the_semiconductors_upper_and_lower_faces_from_the_field_in_its_middle_eV": [0.53, 1.13], "k_mesh": [4, 2, 1], "largest_force_eV_per_angstrom": 0.057, "relaxation_settled": true, "thickest_mixed_layer_angstrom": 0.0, "contact_atoms": 49, "contact_atoms_over_3.6_angstrom_from_the_semiconductors": 36, "structure_from_the_learned_potential": {"lattice_angstrom": [[-6.077, 0.0, 0.0], [0.0, -12.256, 0.0], [-2.299, 3.572, 41.491]], "species": ["Pb", "Pb", "Pb", "Au", "Pb", "Pb", "Pb", "Au", "Pb", "Pb", "Pb", "O", "O", "O", "O", "Ga", "Ga", "Ga", "Ga", "O", "O", "O", "O", "Ga", "Ga", "Ga", "Ga", "O", "O", "O", "O", "O", "O", "O", "O", "Ga", "Ga", "Ga", "Ga", "O", "O", "O", "O", "Ga", "Ga", "Ga", "Ga", "O", "O", "O", "O", "O", "O", "O", "O", "Ga", "Ga", "Ga", "Ga", "O", "O", "O", "O", "Ga", "Ga", "Ga", "Ga", "O", "O", "O", "O", "O", "O", "O", "O", "Ga", "Ga", "Ga", "Ga", "O", "O", "O", "O", "Ga", "Ga", "Ga", "Ga", "O", "O", "O", "O", "O", "O", "O", "O", "Ga", "Ga", "Ga", "Ga", "O", "O", "O", "O", "Ga", "Ga", "Ga", "Ga", "O", "O", "O", "O", "O", "O", "O", "O", "Ga", "Ga", "Ga", "Ga", "O", "O", "O", "O", "Ga", "Ga", "Ga", "Ga", "O", "O", "O", "O", "O", "O", "O", "O", "Ga", "Ga", "Ga", "Ga", "O", "O", "O", "O", "Ga", "Ga", "Ga", "Ga", "O", "O", "O", "O", "O", "O", "O", "O", "Ga", "Ga", "Ga", "Ga", "Ga", "O", "O", "O", "O", "Ga", "Ga", "Ga", "O", "O", "O", "O", "Pb", "Pb", "Au", "Pb", "Au", "Pb", "Pb", "Au", "Pb", "Pb", "Au", "Pb", "Pb", "Pb", "Pb", "Pb", "Pb", "Au", "Pb", "Au", "Pb", "Pb", "Pb", "Pb", "Pb", "Au", "Au", "Pb", "Pb", "Pb", "Pb", "Pb", "Pb", "Au", "Pb", "Au", "Pb", "Pb"], "cartesian_positions_angstrom": [[-3.206, -0.182, -15.714], [-4.828, -8.714, -15.494], [-1.645, -4.588, -14.72], [-0.427, -0.376, -14.699], [-4.637, -2.705, -13.988], [-4.497, -11.476, -12.792], [-1.49, -10.679, -12.697], [-4.604, -8.524, -12.716], [-4.507, -5.66, -12.44], [-1.442, -7.273, -12.347], [-1.545, -1.856, -12.395], [-1.515, -12.031, -10.791], [-4.559, -12.183, -10.69], [0.008, -5.996, -10.714], [-3.057, -6.002, -10.694], [-0.033, -2.734, -10.229], [-4.56, -8.853, -10.234], [-1.518, -8.881, -10.088], [-3.017, -2.768, -10.159], [-4.567, -3.767, -10.093], [-3.05, -9.887, -9.873], [-6.065, -9.891, -9.859], [-1.517, -3.789, -9.782], [-3.041, -11.806, -9.548], [-6.074, -11.813, -9.544], [-1.52, -5.662, -9.496], [-4.562, -5.689, -9.414], [-0.011, -1.445, -8.857], [-4.562, -7.584, -8.834], [-3.028, -1.44, -8.855], [-1.521, -7.539, -8.789], [-1.522, -11.645, -8.14], [-4.555, -11.645, -8.119], [-3.056, -5.497, -8.102], [-6.061, -5.499, -8.106], [-4.561, -1.262, -7.426], [-1.517, -1.278, -7.426], [-3.04, -7.419, -7.396], [-0.002, -7.421, -7.395], [-4.556, -3.19, -7.186], [-0.008, -9.326, -7.103], [-3.034, -9.326, -7.11], [-1.52, -3.182, -7.093], [-1.521, -10.331, -6.799], [-4.559, -10.315, -6.804], [-6.074, -4.159, -6.793], [-3.041, -4.161, -6.786], [-4.559, -7.044, -6.266], [-3.04, -0.925, -6.274], [-1.521, -7.026, -6.258], [0.0, -0.923, -6.273], [-4.557, -10.777, -5.033], [-3.043, -4.645, -5.03], [-1.52, -10.787, -5.03], [0.004, -4.641, -5.034], [-4.557, -7.505, -4.484], [-3.038, -1.377, -4.484], [-1.519, -7.505, -4.484], [0.0, -1.377, -4.484], [-4.557, -2.371, -4.196], [-3.038, -8.498, -4.196], [-1.519, -2.371, -4.196], [0.0, -8.498, -4.196], [-4.557, -4.28, -3.866], [-3.038, -10.408, -3.866], [-1.519, -4.28, -3.866], [0.0, -10.408, -3.866], [-4.557, -6.171, -3.178], [-3.038, -0.043, -3.178], [-1.519, -6.171, -3.178], [0.0, -0.043, -3.178], [-4.557, -10.242, -2.462], [-3.038, -4.115, -2.462], [-1.519, -10.242, -2.462], [0.0, -4.115, -2.462], [-4.557, -12.133, -1.775], [-3.038, -6.005, -1.775], [-1.519, -12.133, -1.775], [0.0, -6.005, -1.775], [-4.557, -1.787, -1.445], [-3.038, -7.915, -1.445], [-1.519, -1.787, -1.445], [0.0, -7.915, -1.445], [-4.557, -8.908, -1.156], [-3.038, -2.78, -1.156], [-1.519, -8.908, -1.156], [0.0, -2.78, -1.156], [-4.557, -5.652, -0.616], [-3.038, -11.78, -0.616], [-1.519, -5.652, -0.616], [0.0, -11.78, -0.616], [-4.557, -9.376, 0.616], [-3.038, -3.248, 0.616], [-1.519, -9.376, 0.616], [0.0, -3.248, 0.616], [-4.557, -6.119, 1.156], [-3.038, -12.247, 1.156], [-1.519, -6.119, 1.156], [0.0, -12.247, 1.156], [-4.557, -0.985, 1.445], [-3.038, -7.113, 1.445], [-1.519, -0.985, 1.445], [0.0, -7.113, 1.445], [-4.557, -2.894, 1.775], [-3.038, -9.022, 1.775], [-1.519, -2.894, 1.775], [0.0, -9.022, 1.775], [-4.557, -4.785, 2.462], [-3.038, -10.913, 2.462], [-1.519, -4.785, 2.462], [0.0, -10.913, 2.462], [-4.557, -8.857, 3.178], [-3.038, -2.729, 3.178], [-1.519, -8.857, 3.178], [0.0, -2.729, 3.178], [-4.557, -10.747, 3.866], [-3.038, -4.619, 3.866], [-1.519, -10.747, 3.866], [0.0, -4.619, 3.866], [-4.557, -0.401, 4.196], [-3.038, -6.529, 4.196], [-1.519, -0.401, 4.196], [0.0, -6.529, 4.196], [-4.557, -7.522, 4.484], [-3.038, -1.394, 4.484], [-1.519, -7.522, 4.484], [0.0, -1.394, 4.484], [-4.556, -4.253, 5.047], [-3.04, -10.329, 4.985], [-1.509, -4.247, 5.043], [-0.02, -10.45, 5.1], [-4.512, -8.019, 6.287], [-3.05, -1.855, 6.248], [-1.509, -8.012, 6.279], [-0.009, -1.763, 6.281], [-3.106, -10.705, 6.714], [-1.48, -4.735, 6.804], [-4.529, -4.715, 6.821], [-0.042, -10.864, 6.89], [-6.04, -5.74, 7.114], [-3.007, -5.712, 7.122], [-4.533, -11.798, 7.184], [-1.655, -11.788, 7.307], [-1.528, -1.587, 7.389], [-4.563, -1.512, 7.427], [-6.039, -7.64, 7.416], [-3.003, -7.599, 7.461], [-1.475, -3.394, 8.109], [-4.548, -3.367, 8.111], [-6.034, -9.501, 8.168], [-2.997, -9.579, 8.198], [-3.001, -1.342, 8.749], [-1.47, -7.45, 8.84], [-6.018, -1.254, 8.88], [-4.466, -7.442, 8.904], [-2.791, -11.855, 9.178], [0.033, -3.158, 9.562], [-1.322, -9.273, 9.642], [-3.023, -3.169, 9.602], [-4.434, -9.283, 9.636], [0.024, -5.099, 9.86], [-3.04, -5.082, 9.874], [-1.334, -11.219, 10.042], [-4.338, -11.24, 9.96], [-1.502, -6.058, 10.102], [-4.549, -6.109, 10.27], [-5.857, -0.062, 10.362], [-1.489, -2.833, 10.68], [-4.536, -2.833, 10.706], [-5.914, -8.976, 10.782], [-2.858, -9.085, 10.805], [-2.308, -7.343, 12.362], [-2.767, -10.948, 12.432], [-4.925, -6.391, 12.758], [-4.347, -3.569, 12.849], [-5.906, -12.236, 12.872], [-1.322, -2.401, 12.868], [-5.622, -9.217, 13.048], [-2.23, -8.969, 14.675], [-0.84, -5.387, 14.61], [-4.022, -0.852, 15.042], [-5.366, -3.34, 15.98], [-0.865, -11.406, 15.595], [-3.95, -6.47, 15.82], [-2.376, -3.279, 16.609], [-3.976, -10.041, 16.764], [-0.889, -7.775, 17.11], [-5.706, -1.273, 18.062], [-2.583, -0.322, 17.779], [-5.549, -4.767, 18.56], [-2.524, -5.588, 18.534], [-4.001, -8.043, 19.436], [-0.947, -10.357, 19.232], [-2.443, -2.703, 19.828], [-0.978, -6.925, 20.855], [-3.939, -11.76, 20.326], [-5.428, -2.66, 20.71], [-2.449, -9.424, 21.712], [-3.969, -5.226, 21.698], [-0.914, -0.358, 22.038], [-5.427, -9.416, 22.489], [-0.984, -4.051, 22.799], [-3.946, -1.673, 23.185], [-2.597, -7.491, 24.171], [-5.604, -6.638, 23.828], [-2.608, -10.856, 24.444], [-5.525, -11.646, 24.624], [-1.015, -1.846, 25.296], [-4.101, -4.273, 25.181]]}, "structure_relaxed_in_r2scan": {"lattice_angstrom": [[-6.077, 0.0, 0.0], [0.0, -12.256, 0.0], [-2.084, 3.463, 41.325]], "species": ["Pb", "Pb", "Pb", "Au", "Pb", "Pb", "Pb", "Au", "Pb", "Pb", "Pb", "O", "O", "O", "O", "Ga", "Ga", "Ga", "Ga", "O", "O", "O", "O", "Ga", "Ga", "Ga", "Ga", "O", "O", "O", "O", "O", "O", "O", "O", "Ga", "Ga", "Ga", "Ga", "O", "O", "O", "O", "Ga", "Ga", "Ga", "Ga", "O", "O", "O", "O", "O", "O", "O", "O", "Ga", "Ga", "Ga", "Ga", "O", "O", "O", "O", "Ga", "Ga", "Ga", "Ga", "O", "O", "O", "O", "O", "O", "O", "O", "Ga", "Ga", "Ga", "Ga", "O", "O", "O", "O", "Ga", "Ga", "Ga", "Ga", "O", "O", "O", "O", "O", "O", "O", "O", "Ga", "Ga", "Ga", "Ga", "O", "O", "O", "O", "Ga", "Ga", "Ga", "Ga", "O", "O", "O", "O", "O", "O", "O", "O", "Ga", "Ga", "Ga", "Ga", "O", "O", "O", "O", "Ga", "Ga", "Ga", "Ga", "O", "O", "O", "O", "O", "O", "O", "O", "Ga", "Ga", "Ga", "Ga", "O", "O", "O", "O", "Ga", "Ga", "Ga", "Ga", "O", "O", "O", "O", "O", "O", "O", "O", "Ga", "Ga", "Ga", "Ga", "Ga", "O", "O", "O", "O", "Ga", "Ga", "Ga", "O", "O", "O", "O", "Pb", "Pb", "Au", "Pb", "Au", "Pb", "Pb", "Au", "Pb", "Pb", "Au", "Pb", "Pb", "Pb", "Pb", "Pb", "Pb", "Au", "Pb", "Au", "Pb", "Pb", "Pb", "Pb", "Pb", "Au", "Au", "Pb", "Pb", "Pb", "Pb", "Pb", "Pb", "Au", "Pb", "Au", "Pb", "Pb"], "cartesian_positions_angstrom": [[-3.354, -0.151, -15.674], [-5.086, -8.705, -15.379], [-1.656, -4.285, -14.798], [-0.519, -0.361, -14.71], [-4.753, -2.724, -14.062], [-4.544, -11.441, -12.755], [-1.546, -10.609, -12.851], [-4.599, -8.492, -12.619], [-4.383, -5.62, -12.523], [-1.337, -7.164, -12.305], [-1.583, -1.674, -12.291], [-1.513, -12.0, -10.807], [-4.558, -12.17, -10.642], [0.009, -5.969, -10.725], [-3.029, -5.984, -10.69], [-0.02, -2.718, -10.261], [-4.547, -8.883, -10.181], [-1.504, -8.872, -10.116], [-3.022, -2.756, -10.163], [-4.563, -3.769, -10.022], [-3.021, -9.884, -9.82], [-6.068, -9.891, -9.81], [-1.513, -3.774, -9.783], [-3.034, -11.8, -9.541], [-6.075, -11.809, -9.537], [-1.509, -5.632, -9.481], [-4.554, -5.678, -9.442], [-0.007, -1.441, -8.827], [-4.555, -7.569, -8.811], [-3.024, -1.433, -8.824], [-1.511, -7.53, -8.78], [-1.519, -11.639, -8.127], [-4.553, -11.634, -8.09], [-3.054, -5.493, -8.089], [-6.054, -5.494, -8.099], [-4.56, -1.25, -7.432], [-1.513, -1.272, -7.434], [-3.033, -7.401, -7.406], [0.001, -7.405, -7.404], [-4.553, -3.175, -7.133], [-0.004, -9.307, -7.069], [-3.032, -9.306, -7.073], [-1.518, -3.176, -7.065], [-1.519, -10.317, -6.808], [-4.556, -10.301, -6.8], [-6.07, -4.151, -6.797], [-3.039, -4.155, -6.788], [-4.555, -7.039, -6.254], [-3.035, -0.922, -6.26], [-1.517, -7.019, -6.247], [-0.0, -0.917, -6.257], [-4.557, -10.76, -5.019], [-3.042, -4.633, -5.018], [-1.519, -10.766, -5.023], [0.005, -4.629, -5.024], [-4.557, -7.505, -4.484], [-3.038, -1.377, -4.484], [-1.519, -7.505, -4.484], [0.0, -1.377, -4.484], [-4.557, -2.371, -4.196], [-3.038, -8.498, -4.196], [-1.519, -2.371, -4.196], [0.0, -8.498, -4.196], [-4.557, -4.28, -3.866], [-3.038, -10.408, -3.866], [-1.519, -4.28, -3.866], [0.0, -10.408, -3.866], [-4.557, -6.171, -3.178], [-3.038, -0.043, -3.178], [-1.519, -6.171, -3.178], [0.0, -0.043, -3.178], [-4.557, -10.242, -2.462], [-3.038, -4.115, -2.462], [-1.519, -10.242, -2.462], [0.0, -4.115, -2.462], [-4.557, -12.133, -1.775], [-3.038, -6.005, -1.775], [-1.519, -12.133, -1.775], [0.0, -6.005, -1.775], [-4.557, -1.787, -1.445], [-3.038, -7.915, -1.445], [-1.519, -1.787, -1.445], [0.0, -7.915, -1.445], [-4.557, -8.908, -1.156], [-3.038, -2.78, -1.156], [-1.519, -8.908, -1.156], [0.0, -2.78, -1.156], [-4.557, -5.652, -0.616], [-3.038, -11.78, -0.616], [-1.519, -5.652, -0.616], [0.0, -11.78, -0.616], [-4.557, -9.376, 0.616], [-3.038, -3.248, 0.616], [-1.519, -9.376, 0.616], [0.0, -3.248, 0.616], [-4.557, -6.119, 1.156], [-3.038, -12.247, 1.156], [-1.519, -6.119, 1.156], [0.0, -12.247, 1.156], [-4.557, -0.985, 1.445], [-3.038, -7.113, 1.445], [-1.519, -0.985, 1.445], [0.0, -7.113, 1.445], [-4.557, -2.894, 1.775], [-3.038, -9.022, 1.775], [-1.519, -2.894, 1.775], [0.0, -9.022, 1.775], [-4.557, -4.785, 2.462], [-3.038, -10.913, 2.462], [-1.519, -4.785, 2.462], [0.0, -10.913, 2.462], [-4.557, -8.857, 3.178], [-3.038, -2.729, 3.178], [-1.519, -8.857, 3.178], [0.0, -2.729, 3.178], [-4.557, -10.747, 3.866], [-3.038, -4.619, 3.866], [-1.519, -10.747, 3.866], [0.0, -4.619, 3.866], [-4.557, -0.401, 4.196], [-3.038, -6.529, 4.196], [-1.519, -0.401, 4.196], [0.0, -6.529, 4.196], [-4.557, -7.522, 4.484], [-3.038, -1.394, 4.484], [-1.519, -7.522, 4.484], [0.0, -1.394, 4.484], [-4.556, -4.264, 5.032], [-3.039, -10.356, 4.983], [-1.512, -4.264, 5.03], [-0.013, -10.446, 5.07], [-4.523, -8.008, 6.27], [-3.041, -1.857, 6.242], [-1.509, -8.012, 6.257], [-0.005, -1.808, 6.26], [-3.082, -10.749, 6.727], [-1.491, -4.732, 6.813], [-4.533, -4.72, 6.821], [-0.031, -10.864, 6.875], [-6.047, -5.735, 7.082], [-3.013, -5.719, 7.09], [-4.538, -11.822, 7.127], [-1.615, -11.81, 7.244], [-1.514, -1.57, 7.398], [-4.565, -1.528, 7.417], [-6.048, -7.639, 7.421], [-3.005, -7.615, 7.453], [-1.489, -3.387, 8.103], [-4.544, -3.372, 8.103], [-6.047, -9.502, 8.137], [-3.006, -9.56, 8.152], [-3.013, -1.34, 8.746], [-1.478, -7.444, 8.798], [-6.029, -1.276, 8.84], [-4.49, -7.433, 8.862], [-2.859, -11.894, 9.3], [0.026, -3.168, 9.576], [-1.361, -9.281, 9.615], [-3.021, -3.18, 9.612], [-4.465, -9.273, 9.627], [0.009, -5.095, 9.844], [-3.033, -5.085, 9.86], [-1.354, -11.227, 9.99], [-4.424, -11.223, 9.884], [-1.501, -6.088, 10.13], [-4.554, -6.097, 10.23], [-5.899, -0.081, 10.334], [-1.49, -2.807, 10.678], [-4.541, -2.851, 10.713], [-5.957, -8.974, 10.754], [-2.9, -9.065, 10.747], [-2.352, -7.421, 12.33], [-2.757, -11.109, 12.622], [-4.962, -6.393, 12.714], [-4.32, -3.615, 12.87], [-5.832, -12.247, 12.818], [-1.438, -2.272, 12.896], [-5.6, -9.244, 13.042], [-2.262, -9.057, 14.608], [-0.842, -5.402, 14.641], [-4.016, -0.711, 15.059], [-5.74, -2.954, 15.68], [-0.928, -11.486, 15.586], [-3.869, -6.632, 15.64], [-2.639, -3.275, 16.504], [-4.027, -10.095, 16.737], [-0.878, -7.828, 16.903], [-5.776, -1.243, 18.124], [-2.796, -0.354, 17.893], [-5.644, -4.683, 18.158], [-2.67, -5.65, 18.337], [-4.026, -8.065, 19.287], [-1.121, -10.363, 19.126], [-2.506, -2.847, 19.681], [-1.033, -6.794, 20.68], [-3.788, -11.939, 20.604], [-5.471, -2.927, 20.586], [-2.494, -9.298, 21.519], [-4.043, -5.382, 21.519], [-0.737, -0.616, 21.992], [-5.542, -9.422, 22.409], [-1.119, -4.18, 22.802], [-3.83, -1.734, 23.214], [-2.521, -7.555, 24.021], [-5.668, -6.696, 23.674], [-2.576, -10.834, 24.138], [-5.555, -11.66, 24.437], [-0.912, -1.923, 25.128], [-4.082, -4.481, 24.96]]}}], "notes_on_the_results": {"notes": ["the valence edge is the highest level on the k-mesh, without spin–orbit coupling, so the gap and the hole barrier may be a little over this method's converged values"]}, "run_times": ["structure search with the learned potential PET-MAD (209 atoms): 954 s on 16 vCPUs (Intel Xeon).", "r²SCAN relaxation (209 atoms): 561 s on 16 vCPUs (AMD EPYC).", "r²SCAN single point (209 atoms): 964 s on 16 vCPUs (AMD EPYC)."]}